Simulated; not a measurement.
{"formula": "AgHg2GaS4", "space_group": "I-42m", "property": "surface energy and band edges", "of": {"face": "(0 0 1)", "termination": "half a plane of Hg, with 2 S at 1.51 Å beneath it as cut"}, "method": {"name": "r²SCAN on a slab, with HSE06 for the band edges that are marked so", "program": "dft", "known_error": "In our tests on ten faces, ionisation energies were on average 0.4 eV off in HSE06 and 0.8 in r²SCAN, and up to 1.1 and 1.7 too low (MgO), and seven faces' affinities 0.3 and 0.4 eV off on average, and up to 0.9 and 1.2; the surface energy is untested."}, "notes": ["The cut leaves half of one plane on each side, and a face that ends in a whole plane can have very different values.", "The cut breaks 11.7 Hg–S (2.56 Å) bonds per nm², for the two new faces together.", "The slab is bare and stoichiometric. A learned potential (PET-OMat) chose its cut and starting positions, from which r²SCAN relaxed it, with its middle held. A reconstruction may have been missed.", "The values leave out spin–orbit coupling.", "The remaining notes are on the crystal's structure and ground state.", "r²SCAN puts Cu's and Ag's filled d levels too high, so such a compound's gap is typically 0.6 to 1.1 eV too narrow, and can close."], "caution": "Some of these results are doubtful; see the notes after them.", "values": {"surface_energy_J_per_m2": 0.18, "ionisation_energy_eV": 5.55, "electron_affinity_eV": 5.02, "ionisation_energy_hse06_eV": 5.97, "electron_affinity_hse06_eV": 4.78, "gap_at_face_eV": 0.53, "tensile_surface_stress_averaged_over_directions_N_per_m": 0.1, "outer_atoms_move_out_from_slab_middle_A": {"Hg": -1.19}}, "structure": {"cell": {"a": 5.841, "c": 11.124}, "sites": [["Ag", "2a", 0, 0, 0], ["Hg", "4d", 0, 0.5, 0.25], ["Ga", "2b", 0, 0, 0.5], ["S", "8i", 0.2304, 0.2304, 0.3856]], "relaxed_in": "r²SCAN", "starting_structure": "a calculated one, made by putting other elements into a structure from the Materials Project or the Crystallography Open Database and relaxing it with the learned potential PET-OMat", "slab": {"atoms": 32, "thickness_A": 22.2, "surface_cell": {"a": 5.84, "b": 5.84, "gamma": 90.0}}}, "ground_state": {"method": "r²SCAN", "program": "dft", "energy_above_hull_meV_per_atom": 18, "magnetic_order": "none"}, "notes_on_the_results": {"notes": ["Relaxing moves Hg atoms by up to 1.2 Å, so the values are of a face that has rearranged, and may no longer end as it was cut."]}, "run_times": {"this_property": ["The learned potential PET-OMat, first guess at the structure, which DFT may not use (8 atoms): 10 s on 4 vCPUs (AMD EPYC).", "The learned potential PET-OMat, screening and relaxations of candidate slabs, 3 runs (at most 128 atoms): from 67 s (1 face) to 5.5 min (13 faces) on 16 vCPUs (AMD EPYC), summing to 7.9 min.", "r²SCAN relaxation in a fixed cell, 8 runs (cell with vacuum): from 22 s (24 atoms, 16 k-points, 5 steps) to 1.9 min (80 atoms, 6 k-points, 6 steps) on 16 vCPUs, summing to 8.7 min.", "r²SCAN single point, 8 runs: from 17 s (8 atoms, 175 k-points) to 75 s (48 atoms, 4 k-points, cell with vacuum) on 4 vCPUs (AMD EPYC), summing to 4.6 min.", "r²SCAN single point, 9 runs (cell with vacuum): from 22 s (24 atoms, 25 k-points) to 1.8 min (80 atoms, 12 k-points) on 16 vCPUs (AMD EPYC), summing to 7.1 min.", "r²SCAN single point with band energies, 4 runs (cell with vacuum): from 37 s (32 atoms, 25 k-points, bands at 28 k-points) to 3.8 min (80 atoms, 12 k-points, bands at 14 k-points) on 16 vCPUs (AMD EPYC), summing to 8.1 min.", "r²SCAN single point with band energies, 2 runs (8 atoms, bands at 1 k-point): 9 s (75 k-points) and 10 s (5×5×5 k-mesh) on 4 vCPUs (AMD EPYC).", "HSE06 single point with band energies (8 atoms, 75 k-points, bands at 1 k-point): 28 s on 16 vCPUs (AMD EPYC).", "HSE06 single point, 3 runs (cell with vacuum): from 4.5 min (24 atoms, 9 k-points) to 52 min (48 atoms, 4 k-points) on 16 vCPUs (AMD EPYC), summing to 67 min.", "HSE06 single point, unfinished (48 atoms, 6 k-points, cell with vacuum): 5.0 h on 16 vCPUs (Intel Xeon).", "Together these used 107 vCPU-hours.", "These runs were for 4 cuts of its faces together."]}}